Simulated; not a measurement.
{"formula": "C20H26Cl4F2N8P4", "space_group": "P-1", "property": "spin–orbit splittings at the band edges", "method": {"name": "r²SCAN with spin–orbit coupling", "program": "dft", "known_error": "In our tests on 11 semiconductors with no atom heavier than tellurium, r²SCAN's split-off energies were typically 5% under the measured ones (in Carrier and Wei, arXiv:cond-mat/0403409), while its gaps are usually too narrow, and its spin splittings have had only one test against measurement (Sakano et al., arXiv:1205.3005)."}, "notes": ["The bands, and so the gap, were made self-consistent with spin–orbit coupling, with no atom moved.", "The crystal has an inversion, which with time reversal keeps every level twofold, so no band's spins are split.", "Coordinates of k are in the reciprocal axes of the conventional cell.", "The remaining notes are on the crystal's structure and ground state.", "In a crystal of molecules, the gap in r²SCAN+rVV10 was typically 35 to 45% narrower than by G₀W₀ in our tests."], "values": {"r²SCAN_gap_without_the_coupling_eV": 3.82, "r²SCAN_gap_with_the_coupling_eV": 3.82, "valence_top_at": "zone-boundary point k = (0, 0.5, 0.5)", "conduction_bottom_at": "Γ", "valence_spin_splitting_meV": 0, "valence_spin_splitting_coefficient_α_eV_Å": 0, "conduction_spin_splitting_meV": 0, "conduction_spin_splitting_coefficient_α_eV_Å": 0}, "structure": {"cell": {"a": 8.459, "b": 9.108, "c": 9.359, "alpha": 74.62, "beta": 71.58, "gamma": 87.51}, "sites": [["C", "2i", 0.0749, 0.2441, 0.264], ["C", "2i", 0.1223, 0.3805, 0.1205], ["C", "2i", 0.149, 0.9728, 0.3276], ["C", "2i", 0.1783, 0.4316, 0.5974], ["C", "2i", 0.2199, 0.4031, 0.7345], ["C", "2i", 0.2516, 0.5584, 0.4782], ["C", "2i", 0.3299, 0.5011, 0.7519], ["C", "2i", 0.361, 0.659, 0.4908], ["C", "2i", 0.3876, 0.4689, 0.8942], ["C", "2i", 0.3985, 0.63, 0.6295], ["H", "2i", 0.0601, 0.7781, 0.6885], ["H", "2i", 0.0197, 0.9295, 0.3826], ["H", "2i", 0.0351, 0.3867, 0.0543], ["H", "2i", 0.0926, 0.356, 0.583], ["H", "2i", 0.1206, 0.2639, 0.3556], ["H", "2i", 0.1213, 0.487, 0.1533], ["H", "2i", 0.1692, 0.301, 0.8271], ["H", "2i", 0.2002, -0.0132, 0.4177], ["H", "2i", 0.2194, 0.8877, 0.2736], ["H", "2i", 0.4186, 0.7551, 0.3929], ["H", "2i", 0.3917, 0.5754, 0.9263], ["H", "2i", 0.4844, 0.707, 0.6423], ["H", "2i", 0.4832, 0.5665, 0.1384], ["P", "2i", 0.3383, 0.1744, 0.0733], ["P", "2i", 0.3643, 0.9571, 0.8773], ["N", "2i", 0.1564, 0.1148, 0.2093], ["N", "2i", 0.2912, 0.3536, 0.0297], ["N", "2i", 0.3768, 0.1028, 0.9288], ["N", "2i", 0.4898, 0.155, 0.1452], ["Cl", "2i", 0.1485, 0.8315, 0.013], ["Cl", "2i", 0.3198, 0.023, 0.668], ["F", "2i", 0.2172, 0.5847, 0.3413]], "relaxed_in": "r²SCAN+rVV10", "starting_structure": "a measured one from the Crystallography Open Database"}, "ground_state": {"method": "r²SCAN+rVV10", "program": "dft", "energy_above_hull_meV_per_atom": 226, "magnetic_order": "none"}, "notes_on_the_results": {"notes": ["Without the coupling, neither edge is a threefold level that lies clear of the other bands, so no split-off energy is given.", "The remaining notes are on the crystal's structure and ground state.", "Its volume ends 5% smaller than in the measured structure from which it began. The calculation leaves out thermal and zero-point expansion."]}, "run_times": {"this_property": ["r²SCAN single point, 2 runs (64 atoms): 19 s (18 k-points) and 48 s (64 k-points) on 16 vCPUs (Intel Xeon).", "r²SCAN single point with band energies, 2 runs (64 atoms, 18 k-points): 38 s (bands at 46 k-points) and 42 s (bands at 76 k-points) on 16 vCPUs (Intel Xeon).", "r²SCAN+SOC single point with band energies (64 atoms, 18 k-points, with a search for the band edges over many further k-points): 51 s on 16 vCPUs (Intel Xeon).", "Together these used 53 vCPU-minutes."]}}